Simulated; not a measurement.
{"formula": "Rb2Sc2PaS6", "space_group": "C2/m", "property": "electric field gradients and quadrupole couplings", "method": {"name": "r²SCAN+rVV10", "program": "dft", "known_error": "In our tests on 74 crystals, none a known magnet or with a U, 83 quadrupole couplings lay typically 10% from the measured ones, but small ones can be far off, and in four salts with nearly degenerate d orbitals Fe's Mössbauer splittings were mostly 1.6 to 3 times too large."}, "notes": ["The gradients are for atoms at rest. Vzz is the tensor's principal value of largest size. A coupling is the size of eQVzz/h, for the isotope's tabulated quadrupole moment Q (Stone, IAEA, INDC(NDS)-0833, 2021). A site's number counts its element's sites in the structure's order.", "Spin–orbit coupling is left out, which can move the gradients at and beside Pa. In our tests it moved some heavy elements' by next to nothing, and Bi's in Bi₂Se₃ by over half.", "The gradients are those of the magnetic state, whose order, uneven filling of the orbitals or slight distortion can give a site a gradient or an asymmetry that the structure's symmetry forbids. Where it makes a site's atoms differ, the largest is given. An NQR line leaves out the hyperfine field of that order, which would split it.", "The remaining notes are on the crystal's structure and ground state.", "Few compounds of Pa have been made, so a missing competing phase is likelier than usual.", "A partly filled 5f shell has several states in r²SCAN, and a calculation can end in one that is up to 0.1 eV per atom above the lowest, with another gap and another ranking of the magnetic orders.", "r²SCAN puts the filled 5f levels of protactinium too high and the empty ones too low, so the real gap may be much wider than r²SCAN's.", "The ground state's two gaps alone don't show whether spin–orbit coupling has inverted the bands.", "With spin–orbit coupling a gap in r²SCAN+rVV10 is usually too narrow, unless the bands are inverted, so it needn't be nearer the real one than the gap without.", "r²SCAN+rVV10 can choose the wrong magnetic order, or give one to a crystal that really has none."], "caution": "The crystal's structure or ground state is in some doubt; see the notes after the results.", "structure": {"cell": {"a": 6.672, "b": 11.631, "c": 8.059, "beta": 105.94}, "sites": [["Rb", "4g", 0, 0.1656, 0], ["Sc", "4h", 0, 0.3334, 0.5], ["Pa", "2c", 0, 0, 0.5], ["S", "4i", 0.2853, 0, 0.315], ["S", "8j", 0.2329, 0.1729, 0.6841]], "relaxed_in": "r²SCAN+rVV10", "starting_structure": "a calculated one from the Alexandria database"}, "values": {"sites": {"Rb": {"Vzz_1e21_V_per_m2": -6.6, "asymmetry": 0.02, "isotope": "87Rb", "quadrupole_coupling_size_MHz": 21.3, "highest_NQR_line_MHz": 10.7}, "Sc": {"Vzz_1e21_V_per_m2": 0.55, "asymmetry": 0.2, "Vzz_axis": "at 54° to its shortest bond (to S)", "isotope": "45Sc", "quadrupole_coupling_size_MHz": 2.9, "highest_NQR_line_MHz": 0.62}, "Pa": {"Vzz_1e21_V_per_m2": null}, "S1": {"Vzz_1e21_V_per_m2": -2.27, "asymmetry": 0.34, "isotope": "33S", "quadrupole_coupling_size_MHz": 3.8, "highest_NQR_line_MHz": 1.94}, "S2": {"Vzz_1e21_V_per_m2": -2.02, "asymmetry": 0.4, "isotope": "33S", "quadrupole_coupling_size_MHz": 3.39, "highest_NQR_line_MHz": 1.74}}}, "ground_state": {"method": "r²SCAN+rVV10", "program": "dft", "energy_above_hull_meV_per_atom": 10, "magnetic_order": "ferromagnetic", "kind_of_order_is_decided_in_this_method": false}, "notes_on_the_results": {"notes": ["In 10²¹ V/m², Vzz comes out as +17.5 (asymmetry 0.00) at Pa. That isn't given as a value, since the f shell may be partly filled, and this calculation can't be relied on for which of its orbitals are filled.", "The remaining notes are on the crystal's structure and ground state.", "The ground state's moments on protactinium are the spins alone, without the orbital moments that spin–orbit coupling brings. The real moments on protactinium, and their order, may be quite different, or they may vanish.", "The magnetic order is undecided, since the lowest states are too close to rank with confidence."]}, "run_times": {"this_property": ["r²SCAN+rVV10 single point with electric field gradients (11 atoms, 160 k-points, spin-polarised): 47 s on 16 vCPUs (Intel Xeon)."]}}